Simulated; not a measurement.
{"formula": "Ba2As2S5", "space_group": "Pca2_1", "property": "Bader charges", "method": {"name": "r²SCAN+rVV10, with Bader's analysis of the density", "program": "our DFT code", "known_error": "In our tests on over 100 crystals, our DFT code's and VASP's mean charges of an element differed by 0.01 e in the median, and by about 0.3 e at most, in perchlorates, where our DFT code's match a calculation with all the electrons."}, "notes": ["Sites are numbered by element in the order of the structure's list, and are given only where an element's atoms differ by 0.05 e or more.", "A Bader charge is not an oxidation state: in a salt it's usually smaller, and in an alloy it also counts how the atoms share the space.", "Our own script averages the atoms' charges, and gives any maximum of the density on a bond between two like atoms of a non-metal or metalloid to those atoms.", "The remaining notes are on the crystal's structure and ground state.", "The gap in r²SCAN+rVV10 is typically 20 to 30% too narrow, by our tests."], "values": {"mean_charges_e": {"Ba": 1.51, "As": 0.81, "S": -0.93}, "charges_of_unlike_sites_e": {"As1": 0.77, "As2": 0.79, "As3": 0.89, "As4": 0.78, "S1": -0.93, "S2": -0.79, "S3": -0.99, "S4": -0.96, "S5": -0.99, "S6": -0.96, "S7": -1.0, "S8": -0.98, "S9": -0.79, "S10": -0.91}, "mean_basin_volumes_Å3": {"Ba": 26.5, "As": 18.1, "S": 29.8}}, "structure": {"cell": {"a": 17.268, "b": 9.254, "c": 11.926}, "sites": [["Ba", "4a", 0.0734, 0.0032, 0], ["Ba", "4a", 0.0751, 0.5061, 0.0117], ["Ba", "4a", 0.1756, 0.5007, 0.346], ["Ba", "4a", 0.1777, 0.9878, 0.3533], ["As", "4a", 0.0062, 0.7211, 0.274], ["As", "4a", 0.1269, 0.1415, 0.66], ["As", "4a", 0.13, 0.7728, 0.7016], ["As", "4a", 0.2403, 0.2731, 0.0832], ["S", "4a", 0.0042, 0.5171, 0.7626], ["S", "4a", 0.0385, 0.9518, 0.7289], ["S", "4a", 0.052, 0.7482, 0.4505], ["S", "4a", 0.0734, 0.2093, 0.4968], ["S", "4a", 0.1168, 0.7615, 0.1789], ["S", "4a", 0.1317, 0.2359, 0.1785], ["S", "4a", 0.1811, 0.7553, 0.8738], ["S", "4a", 0.1968, 0.2462, 0.9045], ["S", "4a", 0.2124, 0.9464, 0.6192], ["S", "4a", 0.2427, 0.508, 0.5968]], "relaxed_in": "r²SCAN+rVV10", "starting_structure": "a measured one from the Crystallography Open Database"}, "ground_state": {"method": "r²SCAN+rVV10", "program": "our DFT code", "energy_above_hull_meV_per_atom": 0, "magnetic_order": "none"}, "run_times": {"this_property": ["Our DFT code, r²SCAN+rVV10 single point with Bader charges (72 atoms, 24 k-points): 2.2 min on 16 vCPUs (AMD EPYC)."]}}